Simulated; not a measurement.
{"formula": "Ni5CrO4(BO3)2", "space_group": "Pmc2_1", "property": "band gap", "method": {"name": "HSE06, without phonons or spin–orbit coupling", "program": "dft", "known_error": "In our tests on 44 magnetic insulators of 3d metals, HSE06 missed the measured gap, mostly an edge of absorption, by 0.7 eV on average, and was usually too wide."}, "notes": ["The least direct gap is taken within one spin.", "HSE06's band edges were sought on its k-mesh, at points where the ground state's bands lie at or near their edges, and where its own levels pointed to a narrower gap. So a place that symmetry doesn't fix is usually taken from those bands, and is only rough.", "HSE06 can hold up moments and open a false gap in a compound that is really a metal, as many with one d electron or a mixed valence are.", "Coordinates of k are in the reciprocal axes of the conventional cell.", "The remaining notes are on the crystal's structure and ground state.", "r²SCAN+U can choose the wrong magnetic order, or give one to a crystal that really has none."], "caution": "The crystal's structure or ground state is in some doubt; see the notes after the results.", "structure": {"cell": {"a": 2.969, "b": 9.145, "c": 12.184}, "sites": [["Ni", "2a", 0, 0.2468, 0], ["Ni", "2a", 0, 0.2471, 0.4392], ["Ni", "2a", 0, 0.2476, 0.7182], ["Ni", "2b", 0.5, 0.0101, 0.833], ["Ni", "2b", 0.5, 0.2461, 0.2189], ["Cr", "2b", 0.5, 0.4922, 0.6055], ["B", "2b", 0.5, 0.0258, 0.5796], ["B", "2b", 0.5, 0.4795, 0.8575], ["O", "2a", 0, 0.1284, 0.2982], ["O", "2a", 0, 0.1399, 0.8617], ["O", "2a", 0, 0.3618, 0.5759], ["O", "2a", 0, 0.3641, 0.1418], ["O", "2b", 0.5, 0.1, 0.4821], ["O", "2b", 0.5, 0.1017, 0.6769], ["O", "2b", 0.5, 0.1255, 0.0784], ["O", "2b", 0.5, 0.3708, 0.3588], ["O", "2b", 0.5, 0.4038, 0.9563], ["O", "2b", 0.5, 0.4031, 0.7595]], "relaxed_in": "r²SCAN+U (U = 2.4 eV on Ni and 1 eV on Cr)", "starting_structure": "a guess, made by putting other elements into another crystal's structure, and relaxing or resizing it with learned potentials"}, "values": {"band_gap_eV": 0.99, "gap_type": "indirect", "valence_top_at": "zone-boundary point k = (0, 0.5, 0)", "conduction_bottom_at": "near k = (0.26, 0.48, 0)", "least_direct_gap_eV": 1.26, "least_direct_gap_at": "near k = (0.22, 0.48, 0)", "sizes_of_the_largest_moments_within_atomic_spheres_μB": {"Cr": 2.44, "Ni": 1.71, "O": 0.14}}, "ground_state": {"method": "r²SCAN+U", "program": "dft", "energy_above_hull_meV_per_atom": 0, "band_gap_eV": 0.0, "magnetic_order": "ferrimagnetic", "kind_of_order_is_decided_in_this_method": false}, "notes_on_the_results": {"notes": ["Both edges belong to the majority spin.", "The structure was relaxed as a metal's, since r²SCAN+U leaves it no gap.", "The remaining notes are on the crystal's structure and ground state.", "The magnetic order is undecided, since the lowest states are too close to rank with confidence.", "The gap depends on the order: in r²SCAN+U and on the same k-points, another state, with opposed spins and no net moment, has a gap of 0.32 eV.", "The crystal comes out as a metal with its U, which suits insulators: a U favours moments, and an order of charges or orbitals that would open a gap can be missed."]}, "run_times": {"this_property": ["HSE06 single point with band energies, 2 runs (36 atoms, 81 k-points, spin-polarised): 2.8 min (bands at 11 k-points) and 8.1 min (bands at 17 k-points) on 32 vCPUs."]}}